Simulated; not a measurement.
{"formula": "Si", "space_group": "Fd-3m", "property": "point defect", "of": {"defect": "interstitial C"}, "method": {"name": "HSE06 supercell at one k-point, with the atoms relaxed from where r²SCAN left them after a search in PBEsol, and corrected for its size, with r²SCAN's changes of energy in a larger supercell of 128 atoms", "program": "VASP 6.6.1, with our DFT code for the band gap and the permittivities, our DFT code for the step to the valence-band top, our DFT code for the search for higher spins, and pydefect 0.10.1 for the correction", "known_error": "This sort of defect wasn't checked systematically, but donors' levels deeper than 0.1 eV were 0.3 eV from measured ones on average, and anion vacancies' 0.5 eV; those tests had no larger supercell and no relaxation in the hybrid. This method failed a later check on impurities of many sorts, though it would have passed without the cases in Ge. It missed 11 of 52 measured levels, and we allowed at most a fifth. With each missed one put at a band edge, it was off by 17% of the gap on average, and a guess of mid-gap by 24%. That leaves out 54 more, which it hadn't settled or hadn't been run for. Of the 33 in hosts other than Ge it missed 2, and was off by 9%, against that guess's 24%. Any check of this hybrid's levels against measurement, here or in the notes, used r²SCAN's step from the supercell's highest filled level to the valence-band top. None was repeated with the hybrid's own step, which is used here. That step is calculated in our DFT code, and is taken to be the same in VASP."}, "values": {"host_band_gap_eV": 1.15, "stable_charges": [1, 0, -1], "transition_levels": [{"charges": "+1/0", "above_valence_band_eV": 0.35, "below_conduction_band_eV": 0.8}, {"charges": "0/-1", "above_valence_band_eV": 0.96, "below_conduction_band_eV": 0.19}], "capture_of_a_carrier": {"charge_before": 1, "captures": "electron", "zero_phonon_line_eV": 0.8, "relaxation_energy_eV": 0.14, "mean_phonon_energy_meV": null, "huang_rhys_factor": null, "classical_barrier_to_nonradiative_capture_eV": null, "emission_peak_if_radiative_eV": 0.65, "emission_width_at_300_K_eV": 0.24}}, "measured": ["Measured on Si (Fd-3m): defect level above the valence band 0.27 eV (for C, interstitial C, donor).", "Measured on Si (Fd-3m): defect level above the valence band 1 eV (for C, acceptor (0/-), interstitial).", "Measured on Si (Fd-3m): defect level above the valence band 0.27 eV (for C, interstitial C, donor (+/0)).", "Measured on Si (Fd-3m): defect level below the conduction band 0.9 eV (for C, donor (+/0), interstitial).", "Measured on Si (Fd-3m): defect level below the conduction band 0.1 eV (for C, acceptor, interstitial carbon (split-interstitial)).", "Measured on Si (Fd-3m): defect level below the conduction band 0.1 eV (for C, interstitial, acceptor, (0/-)).", "Measured on Si (Fd-3m): defect level below the conduction band 0.1 eV (for C, interstitial C, acceptor)."], "structure": {"origin_choice": 2, "cell": {"a": 5.444}, "sites": [["Si", "8a", 0.125, 0.125, 0.125]], "relaxed_in": "r²SCAN", "starting_structure": "a measured one from the Crystallography Open Database"}, "ground_state": {"method": "r²SCAN", "program": "our DFT code", "energy_above_hull_meV_per_atom": 0, "magnetic_order": "none"}, "notes_on_the_results": {"notes": ["Charges from +4 to −2 were calculated, in a supercell of 54 atoms whose images lie 11.5 Å apart. There, at one mean-value k-point, away from Γ, VASP relaxed 30 defect structures with PBEsol, and then, with r²SCAN, the best at each charge that the defect held. A relaxation stops, often at its first step in the second functional, once it is predicted to gain under 4 meV more in the first or 8 meV in the second, and that gain is counted. One that runs out of steps may have up to 50 meV left. The size correction (after Kumagai and Oba) uses a static permittivity of 11.7.", "VASP then relaxed the perfect cell and six of the defect's structures in HSE06, on the same lattice. The perfect cell's atoms hardly moved. The valence-band top is the perfect cell's highest level, moved by HSE06's own step from its k-point to the true top, and the gap of 1.1 eV is HSE06's by our DFT code. The step from the perfect cell's highest filled level to the valence-band top is 0.23 eV, by two HSE06 runs in our DFT code on r²SCAN's structures: the perfect supercell at its one k-point, and the crystal's own cell on a k-mesh. Having only one k-point shifts that level, usually downwards through the exact exchange, and counting the step from it cancels that error.", "With r²SCAN, VASP also relaxed the states that are stable or nearly so in a larger supercell, of 128 atoms whose images lie 15.4 Å apart, and corrected them likewise. That changed their energies by +0.01 eV at +1, −0.02 eV at 0 and −0.20 eV at −1. HSE06 wasn't run in that cell, and its energies at those charges are given the same changes.", "As the Fermi level rises through the gap, the defect's charge goes from +1 to 0, then −1. (+1/0) lies 0.35 eV above the valence-band top and 0.80 eV below the conduction-band bottom. (0/−1) lies 0.96 eV above the valence-band top and 0.19 eV below the conduction-band bottom.", "Counting from the valence-band top, the study from r²SCAN's energies, in the same gap, has (+1/0) at 0.43 eV; (0/−1) at 1.04 eV.", "At a charge of +1, with one unpaired electron and 60% of the atoms' spin on one C, it has 3 Si at 1.77 to 1.84 Å, and one Si atom has moved 0.7 Å away from it. At a charge of 0, it has 3 Si at 1.74 to 1.80 Å. At a charge of −1, with one unpaired electron and 43% of the atoms' spin on one Si, it has 3 Si at 1.76 to 1.79 Å, and one Si atom has moved 0.8 Å away from it.", "Where a closed shell's last filled and first empty orbitals lay close in energy and were at least partly localised, our DFT code relaxed it in r²SCAN both without spin and as a triplet, in the first supercell. For the charge of +2, where they lay 0.10 eV apart, the triplet puts a hole into the valence band, and so isn't counted as a state of the defect; its total energy is 0.16 eV lower than the closed shell's. With the true, wider gap the defect might hold such a triplet, so the spin at +2 is unsure in r²SCAN. For the charge of 0, where they lay 0.78 eV apart, the triplet lies 0.20 eV higher than the closed shell. Our DFT code then ran HSE06 on both spins, each held at its own structure in r²SCAN. In HSE06 the triplet at +2 puts a carrier into a band. At the closed shell's structure instead, the triplet puts a carrier into a band. In HSE06 the triplet at 0 is 0.26 eV higher than the closed shell. The spins' order may differ in the larger supercell, where they weren't compared. No state with opposed spins and no net moment was sought.", "In HSE06 some of the charge is in a band at a charge of +4, so that state is left out.", "The defect's own relaxation in HSE06 gained 0.02 eV at +2, 0.01 eV at +1, 0.01 eV at 0, 0.11 eV at −1 and 0.01 eV at −2.", "At a charge of +1 the defect can capture an electron from the conduction-band bottom, which frees 0.80 eV. The atoms then move, and give 0.14 eV to phonons, so the emission peaks at 0.65 eV. By the forces that set off that motion, the phonons' mean energy is 54 meV, and so the Huang–Rhys factor is 2.7. That makes the band 0.21 eV wide at half its height in the cold, and 0.24 eV at 300 K. The two states' parabolas cross 0.74 eV up, which is the classical barrier to capture without light. Any error in HSE06's gap passes into these energies. The atoms' path between the two charges isn't known, so the phonons' energy, the Huang–Rhys factor and the barrier can't be trusted. In our one test, HSE06 put the emission of C in GaN 0.6 eV too low.", "Each charge's spin was chosen in PBEsol, unless a triplet was run as above, and at a k-point that splits degenerate levels, so a higher one may be the true one. Only the nearest neighbours are listed, so longer bonds may be left out.", "The remaining notes are on the crystal's structure and ground state.", "At its size, the gap in r²SCAN is typically 20 to 40% too narrow, by our tests, and can be under half the real one."]}, "run_times": {"this_property": ["Our DFT code, r²SCAN single point (2 atoms, 6×6×6 k-mesh): 5 s on 4 vCPUs (Intel Xeon).", "Our DFT code, HSE06 single point with band energies (2 atoms, 7×7×7 k-mesh, bands at 3 k-points): 4 s on 16 vCPUs (Intel Xeon).", "Our DFT code, r²SCAN single point with band energies (2 atoms, 432 k-points, bands at 4 k-points): 5 s on 4 vCPUs (Intel Xeon).", "Our DFT code, r²SCAN DFPT Γ-point phonons, permittivity and Born charges with their ground state (2 atoms, 7×7×7 k-mesh, 12×12×12 k-mesh for the density and further k-points of its own for the field's response): 14 s on 4 vCPUs (Intel Xeon).", "pydefect, finite-size charge corrections, 40 runs: 2 to 3 s each on 4 vCPUs, summing to 97 s.", "Our DFT code, r²SCAN relaxation of a supercell's atoms, to compare its spins, 4 runs (55 atoms, 1 k-point): from 50 s (3 steps) to 7.5 min (spin-polarised, 10 steps) on 4 vCPUs (Intel Xeon), summing to 12 min.", "Our DFT code, HSE06 single point of the perfect supercell for the step to the valence-band top (54 atoms, 1 k-point): 20 s on 16 vCPUs (Intel Xeon).", "Our DFT code, HSE06 single point with band edges for the step to the valence-band top (2 atoms, 576 k-points): 12 s on 16 vCPUs (Intel Xeon).", "Our DFT code, HSE06 single point of a supercell, to compare its spins, 5 runs (55 atoms, 1 k-point): from 1.7 min to 5.8 min (spin-polarised) on 4 vCPUs (Intel Xeon), summing to 15 min.", "Its runs, timed or not, include those on the perfect crystal, and the semilocal search for the defect's structures."]}}